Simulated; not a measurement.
{"formula": "Pd6BeSb2", "space_group": "P-62m", "property": "plasma frequency and Fermi velocity", "method": {"name": "r²SCAN", "program": "The DFT code and BoltzTraP2 26.3.1", "known_error": "In our tests on 28 metals, its plasma frequencies missed the measured ones by 13% in the median and were mostly too high, most of all in the magnets Fe and FeSn, at 1.7 and 2.6 times the measured."}, "notes": ["BoltzTraP2 interpolated the bands from 336 irreducible k-points. The sums over the Fermi surface are at 300 K, without spin–orbit coupling. The plasma frequency is Drude's, unscreened. All electrons are taken to have one mean free path λ, which isn't calculated. Correlations that make electrons heavier are left out."], "values": {"plasma_frequency_eV": 4.18, "rms_fermi_velocity_1e5_m_per_s": 6.48, "resistivity_times_mean_free_path_1e-16_ohm_m2": 19.0, "lowest_plasma_frequency_eV": 4.14, "highest_plasma_frequency_eV": 4.25, "resistivity_times_mean_free_path_along_best_axis_1e-16_ohm_m2": 17.7, "resistivity_times_mean_free_path_along_worst_axis_1e-16_ohm_m2": 19.7}, "structure": {"cell": {"a": 6.852, "c": 3.478}, "sites": [["Pd", "3f", 0.3774, 0, 0], ["Pd", "3g", 0.7586, 0, 0.5], ["Be", "1a", 0, 0, 0], ["Sb", "2d", "1/3", "2/3", 0.5]], "relaxed_in": "r²SCAN", "starting_structure": "a calculated one from the Alexandria database"}, "ground_state": {"method": "r²SCAN", "program": "dft", "energy_above_hull_meV_per_atom": 7, "magnetic_order": "none"}, "notes_on_the_results": {"notes": ["The plasma frequency is 4.14 eV in the ab plane and 4.25 along c, with a root mean square of 4.18. On their own k-mesh, these sums have 0.25 states per eV and atom at the Fermi level.", "The resistivity times λ is 19.7 × 10⁻¹⁶ Ω m² in the ab plane and 17.7 along c, with a harmonic mean of 19.0."]}, "run_times": {"this_property": ["r²SCAN single point with band energies, 2 runs (9 atoms, 396 k-points): 31 s (bands at 56 k-points) and 67 s (bands at 140 k-points) on 4 vCPUs (Intel Xeon).", "r²SCAN single point with band energies, 3 runs (9 atoms, 396 k-points): from 22 s (bands at 336 k-points) to 36 s (bands at 320 k-points) on 16 vCPUs (Intel Xeon), summing to 82 s.", "BoltzTraP2, band interpolation and Boltzmann transport, 3 runs (9 atoms, 4 bands): from 4 s (56 irreducible k-points) to 6 s (336 irreducible k-points) on 4 vCPUs (AMD EPYC), summing to 15 s.", "Together these used 29 vCPU-minutes."]}}